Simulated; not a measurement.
{"formula": "KEuVSe4", "space_group": "P2_1/m", "property": "magnetic ground state among collinear orders", "method": {"name": "r²SCAN+rVV10", "program": "dft", "known_error": "On compounds whose moments are Eu's in our tests, it told rightly whether a magnet has a net moment or is an antiferromagnet in 40 of 65, gave a net moment to 25 of the 51 antiferromagnets, and gave moments to all 6 that have no magnetic order. Its competing phases and elements may have used any of our builds. Put on one zero, their energies agreed within 0.13 meV per atom in nine of ten, but about one magnetic run in fifty ended in another state."}, "notes": ["The moments are spins alone, and a site's is that within a sphere whose radius is about 0.4 of its atom's shortest bond.", "A label such as Se1 counts that element's sites, in the structure's order.", "r²SCAN can make the volume of a compound of divalent Eu 5% too small.", "r²SCAN puts europium's filled 4f states too high, so the real gap may be much wider than r²SCAN's."], "caution": "Some of these results are doubtful; see the notes after them.", "structure": {"cell": {"a": 6.796, "b": 6.831, "c": 8.933, "beta": 108.05}, "sites": [["K", "2e", 0.2249, 0.25, 0.4306], ["Eu", "2e", 0.2701, 0.25, 0.9528], ["V", "2e", 0.7072, 0.25, 0.8105], ["Se", "2e", 0.8951, 0.25, 0.0698], ["Se", "2e", 0.9098, 0.25, 0.6504], ["Se", "4f", 0.4848, 0.5092, 0.7608]], "relaxed_in": "r²SCAN+rVV10", "starting_structure": "a calculated one from the Open Quantum Materials Database"}, "values": {"magnetic_order": "ferromagnetic", "kind_of_order_is_decided_in_this_method": false, "net_moment_μB_per_formula_unit": 7.0, "magnetisation_T": 0.41, "site_moments_μB": {"Eu": 6.73, "V": 0.27, "Se1": -0.03, "Se3": -0.03}, "list_of_orders": [{"order": "parallel spins", "energy_meV_per_magnetic_atom": 0}, {"order": "spins opposed in none of the Eu–Eu pairs at 4.53 Å, none at 5.27 Å, none at 6.83 Å and all at 8.50 Å", "energy_meV_per_magnetic_atom": 0.4}, {"order": "spins opposed in half of the Eu–Eu pairs at 4.53 Å, half at 5.27 Å, all at 6.83 Å and half at 8.50 Å", "energy_meV_per_magnetic_atom": 6.6}, {"order": "spins opposed in all of the Eu–Eu pairs at 4.53 Å, none at 5.27 Å, none at 6.83 Å and all at 8.50 Å", "energy_meV_per_magnetic_atom": 9.3}]}, "ground_state": {"method": "r²SCAN+rVV10", "program": "dft", "energy_above_hull_meV_per_atom": 6}, "notes_on_the_results": {"notes": ["By their coarse meshes of k-points, the list's energies can be several meV off.", "The magnetic order is undecided, since the lowest states are too close to rank with confidence. One of them has opposed spins and no net moment, and the values are for another. The pairs that Se bridges at over 140° are Eu–Se–Eu at 6.83 Å (145°).", "This is the lowest state found from ten collinear starts. The list's distances and energies, per Eu, are from rougher runs with fewer k-points, on the structure relaxed from parallel spins. With the full k-points, and relaxed only where that promised a gain, the best other state lies 0.4 meV per Eu higher. The list leaves out further states, from +9.5 up."]}}